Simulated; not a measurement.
{"formula": "K2Ca(SO4)2", "space_group": "R-3m", "property": "relaxed structure and formation energy", "method": {"name": "r²SCAN", "program": "dft", "known_error": "On oxides and halides in our tests, it missed measured formation enthalpies by 0.07 eV per atom and volumes by 1% on average. Its competing phases and elements may have used any of our builds. Put on one zero, their energies agreed within 0.13 meV per atom in nine of ten, but about one magnetic run in fifty ended in another state."}, "notes": ["A learned potential took the relaxation's first steps, and DFT finished it. No distortion of lower symmetry was looked for, except any that an order of spins or orbitals brings, so the crystal may be unstable against one.", "The hull is built from a list of measured and predicted phases of these elements, in the same method. Most of those were relaxed by a learned potential and then loosely by DFT, which in a few left the potential's cell as it was.", "A label such as O1 counts that element's sites, in the structure's order.", "The formation energy is relative to bcc K, fcc Ca, orthorhombic S₈ and O₂ molecules.", "Our list of phases has no other structure of this formula, so none was compared.", "The gap in r²SCAN is typically 20 to 30% too narrow, by our tests."], "values": {"formation_energy_eV_per_atom": -2.202, "energy_above_hull_meV_per_atom": 4, "cohesive_energy_eV_per_atom": 4.7, "band_gap_eV": 6.77, "gap_is_direct": true, "least_direct_gap_eV": 6.77, "density_g_per_cm3": 3.01, "volume_Å3_per_atom": 13.17, "magnetic_order": "none", "dimensions_of_bonding": 3, "is_polar": false, "nearest_neighbours_Å": {"S–O": 1.47, "Ca–O": 2.48, "K–O": 2.59}, "neighbours": {"K": "10 O (1 at 2.59, 3 at 2.84 and 6 at 2.86 Å)", "Ca": "12 O (6 at 2.48 and 6 at 3.11 Å)", "S": "4 O (1 at 1.47 and 3 at 1.49 Å)", "O1": "1 S at 1.47 Å, 1 K at 2.59 Å and 3 Ca at 3.11 Å", "O2": "1 S at 1.49 Å, 1 Ca at 2.48 Å and 3 K (1 at 2.84 and 2 at 2.86 Å)"}, "shortest_distances_of_other_pairs_Å": {"Ca–S": 3.37, "K–K": 3.38}, "lowest_mixture_of_other_formulas": [{"formula": "K2SO4", "space_group": "Pnma", "share_of_atoms": 0.538, "formation_energy_eV_per_atom": -2.047, "structure_is_from": "the Materials Project"}, {"formula": "CaSO4", "space_group": "Cmcm", "share_of_atoms": 0.462, "formation_energy_eV_per_atom": -2.392, "structure_is_from": "the Materials Project"}], "energy_above_that_mixture_meV_per_atom": 4}, "structure": {"cell": {"a": 5.382, "c": 20.473}, "sites": [["K", "6c", 0, 0, 0.199], ["Ca", "3a", 0, 0, 0], ["S", "6c", 0, 0, 0.3971], ["O", "6c", 0, 0, 0.3254], ["O", "18h", 0.1505, 0.8495, 0.5786]], "relaxed_in": "r²SCAN", "before_relaxation": {"source": "a calculated one, made by putting other elements into a structure from the Materials Project or the Crystallography Open Database and relaxing it with the learned potential PET-OMat", "space_group": "R-3m", "cell": {"a": 5.497, "c": 20.907}, "sites": [["K", "6c", 0, 0, 0.2004], ["Ca", "3a", 0, 0, 0], ["S", "6c", 0, 0, 0.3958], ["O", "6c", 0, 0, 0.3252], ["O", "18h", 0.1487, 0.8513, 0.5802]]}}, "notes_on_the_results": {"notes": ["Through its 12 O, Ca shares edges with 6 Ca and 6 S. Through its 4 O, S shares edges with 3 Ca. That count leaves out K.", "No moments survive from a start with parallel spins.", "The band gap is direct, at Γ."]}, "run_times": {"relaxation_and_ground_state": ["The learned potential PET-MAD, first guess at the structure, which DFT may not use (13 atoms): 13 s on 4 vCPUs (AMD EPYC).", "r²SCAN single point, 2 runs (13 atoms): 11 s (245 k-points) and 12 s (108 k-points, spin-polarised) on 4 vCPUs (Intel Xeon).", "r²SCAN relaxation (13 atoms, 108 k-points, 5 steps): 14 s on 4 vCPUs (Intel Xeon).", "r²SCAN single point with band energies, 2 runs (13 atoms, 108 k-points): 9 s (bands at 3 k-points) and 14 s (bands at 50 k-points) on 4 vCPUs (Intel Xeon).", "Together these used 4.9 vCPU-minutes."]}}